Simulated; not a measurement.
{"formula": "U2RhC2", "space_group": "I4/mmm", "property": "electric field gradients and quadrupole couplings", "method": {"name": "r²SCAN", "program": "dft", "known_error": "In our tests on 74 crystals, none a known magnet or with a U, 83 quadrupole couplings lay typically 10% from the measured ones, but small ones can be far off, and in four salts with nearly degenerate d orbitals Fe's Mössbauer splittings were mostly 1.6 to 3 times too large."}, "notes": ["The gradients are for atoms at rest. Vzz is the tensor's principal value of largest size.", "Spin–orbit coupling is left out, which can move the gradients at and beside U. In our tests it moved some heavy elements' by next to nothing, and Bi's in Bi₂Se₃ by over half.", "The gradients are those of the magnetic state, whose order, uneven filling of the orbitals or slight distortion can give a site a gradient or an asymmetry that the structure's symmetry forbids. Where it makes a site's atoms differ, the largest is given.", "The remaining notes are on the crystal's structure and ground state.", "A partly filled 5f shell has several states in r²SCAN, and a calculation can end in one that is up to 0.1 eV per atom above the lowest, with another gap and another ranking of the magnetic orders. In our tests, r²SCAN's volumes for metals with moments on uranium ran from 4% too small to 7% too large. In our tests against measurement, r²SCAN bound uranium's carbides too weakly, by 0.05 to 0.3 eV per atom, and most where they have least carbon.", "DFT can miss strong correlation in the 5f bands of uranium, so the real states at the Fermi level may be quite different.", "r²SCAN can give a metal moments that are too large, or that the real one lacks, and can choose the wrong order."], "caution": "Some of these results are doubtful; see the notes after them.", "values": {"sites": {"U": {"Vzz_1e21_V_per_m2": null}, "Rh": {"Vzz_1e21_V_per_m2": -19.1, "asymmetry": 0.0}, "C": {"Vzz_1e21_V_per_m2": 0.35, "asymmetry": 0.0, "Vzz_axis": "along c (along its bonds to Rh and U)"}}}, "structure": {"cell": {"a": 3.476, "c": 12.583}, "sites": [["U", "4e", 0, 0, 0.3541], ["Rh", "2a", 0, 0, 0], ["C", "4e", 0, 0, 0.1702]], "relaxed_in": "r²SCAN", "starting_structure": "a calculated one from the Materials Project"}, "ground_state": {"method": "r²SCAN", "program": "dft", "energy_above_hull_meV_per_atom": 0, "magnetic_order": "ferromagnetic"}, "notes_on_the_results": {"notes": ["In 10²¹ V/m², Vzz comes out as +20.1 (asymmetry 0.00) at U. That isn't given as a value, since the f shell may be partly filled, and this calculation can't be relied on for which of its orbitals are filled.", "By Löwdin's projections, C's p orbital along the axis of Vzz holds 1.05 electrons, and the two across it 1.04 each on average. These counts move charge from anions to cations, so they compare only between sites with like neighbours, and to about 0.03 electron. In our tests an imbalance of under 0.2 electron followed the gradient poorly.", "At Rh, a coarser mesh of k-points may change the gradient by up to a quarter, or by 0.04 × 10²¹ V/m² where it is small.", "The remaining notes are on the crystal's structure and ground state.", "The ground state's moments on uranium are the spins alone, without the orbital moments that spin–orbit coupling brings. The real moments on uranium, and their order, may be quite different, and in many such metals they vanish.", "Spin–orbit coupling takes the ground state's density of states at the Fermi level from 0.71 to 1.13 per eV per atom. So large a change may come from a sharp peak, and is then unreliable."]}, "run_times": {"this_property": ["r²SCAN single point with electric field gradients (5 atoms, 6,561 k-points, spin-polarised): 61 s on 16 vCPUs (AMD EPYC).", "r²SCAN single point with electric field gradients (5 atoms, 2,700 k-points, spin-polarised): 73 s on 4 vCPUs (AMD EPYC).", "r²SCAN single point (5 atoms, 1,176 k-points, spin-polarised): 31 s on 4 vCPUs (AMD EPYC).", "Together these used 23 vCPU-minutes."]}}